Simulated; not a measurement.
{"formula": "K3Sc2SbTe6", "space_group": "C2/m", "property": "spin–orbit splittings at the band edges", "method": {"name": "r²SCAN with spin–orbit coupling", "program": "dft", "known_error": "In our tests on 11 semiconductors with no atom heavier than tellurium, r²SCAN's split-off energies were typically 5% under the measured ones (in Carrier and Wei, arXiv:cond-mat/0403409), while its gaps are usually too narrow, and its spin splittings have had only one test against measurement (Sakano et al., arXiv:1205.3005)."}, "notes": ["The bands, and so the gap, were made self-consistent with spin–orbit coupling, with no atom moved.", "The crystal has an inversion, which with time reversal keeps every level twofold, so no band's spins are split.", "Coordinates of k are in the reciprocal axes of the conventional cell.", "The remaining notes are on the crystal's structure and ground state.", "The gap in r²SCAN+rVV10 is typically 20 to 30% too narrow, by our tests.", "With spin–orbit coupling a gap in r²SCAN+rVV10 is usually too narrow, so it needn't be nearer the real one than the gap without."], "values": {"r²SCAN_gap_without_the_coupling_eV": 1.7, "r²SCAN_gap_with_the_coupling_eV": 1.59, "valence_top_at": "near k = (0.19, 0.02, −0.08)", "conduction_bottom_at": "zone-boundary point k = (0, 1, 0)", "valence_spin_splitting_meV": 0, "valence_spin_splitting_coefficient_α_eV_Å": 0, "conduction_spin_splitting_meV": 0, "conduction_spin_splitting_coefficient_α_eV_Å": 0}, "structure": {"cell": {"a": 7.535, "b": 13.063, "c": 8.437, "beta": 107.38}, "sites": [["K", "2a", 0, 0, 0], ["K", "4g", 0, 0.3368, 0], ["Sc", "4h", 0, 0.1671, 0.5], ["Sb", "2d", 0, 0.5, 0.5], ["Te", "4i", 0.2242, 0, 0.7012], ["Te", "8j", 0.2388, 0.3287, 0.7024]], "relaxed_in": "r²SCAN+rVV10", "starting_structure": "a calculated one from the Alexandria database"}, "ground_state": {"method": "r²SCAN+rVV10", "program": "dft", "energy_above_hull_meV_per_atom": 1, "magnetic_order": "none"}, "notes_on_the_results": {"notes": ["Without the coupling, neither edge is a threefold level that lies clear of the other bands, so no split-off energy is given."]}, "run_times": {"this_property": ["r²SCAN single point, 2 runs (12 atoms): 15 s (3×3×3 k-mesh) and 30 s (100 k-points) on 4 vCPUs (Intel Xeon).", "r²SCAN single point with band energies, 2 runs (12 atoms, 3×3×3 k-mesh): 8 s (bands at 78 k-points) and 12 s (bands at 49 k-points) on 16 vCPUs (Intel Xeon).", "r²SCAN single point with band energies (12 atoms, 3×3×3 k-mesh, bands at 34 k-points): 36 s on 4 vCPUs (Intel Xeon).", "r²SCAN+SOC single point with band energies (12 atoms, 3×3×3 k-mesh, with a search for the band edges over many further k-points): 26 s on 16 vCPUs (Intel Xeon).", "Together these used 18 vCPU-minutes."]}}